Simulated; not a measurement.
{"material": "amorphous Sr₀.₈B₀.₂O₁.₁ on GaN", "family": "amorphous insulators on GaN and silicon carbide", "design": {"channel": "GaN", "host": "Sr", "guest": "B", "share": 0.2, "nitrogen": 0}, "what": "one periodic stack of amorphous Sr₀.₈B₀.₂O₁.₁ and GaN(0001), with two interfaces", "formula": "Ga120Sr40B10H18N120O64", "method": "Quenched from the melt with the learned potential PET-MAD, and partly relaxed in r²SCAN with the channel's inner planes held. The barriers use this stack's line-up, HSE06 edges for the channel, and dielectric-dependent PBE0 edges for the vibrating glass. The channel is two mirrored halves, whose backs are capped with hydrogen and face each other across a gap.", "check_against_measurements": {"summary": "Barriers for holes were compared with 18 photoemission values from three groups, mostly of simple oxides on GaN. A change of insulator within one group's values was 0.63 eV off, against 1.03 eV for predicting no change, but among the metal oxides alone it was hardly better than predicting no change. Barriers for electrons failed the same check (1.6 eV off, no better than no change), and oxynitrides, the interface's own dipole and the other properties are unchecked.", "properties": {"barrier for holes": {"bar": "missed, with an error in a change of 0.63 eV, where 0.5 was allowed and predicting no change gives 1.03", "least_change_taken_as_resolved": "0.65 eV"}}, "failed": {"barrier for electrons": "an error in a change of 1.63 eV, against a bar of 0.50 and 1.60 for predicting no change"}}, "known_limit": "Against 12 measured cases on GaN and SiC, ten of this method's conduction edges were within about 0.8 eV, as often high as low. MgO's was about 3 eV too low, and that of an oxide of Al and Ti 1.5 eV too high. So a change in the barrier for electrons between insulators was no better than predicting none.", "caveats": ["By our own rule, a cell is partly crystallised if its cations' strongest Bragg peak is over half a perfect crystal's. Glassy ones have 0.15 to 0.4 of it, and some lie between.", "The hybrid's gaps of these glasses can miss those of real films by about 2 eV either way. Silica's is 9.9 eV against a measured 8.9 (Afanas'ev and Stesmans, 2000), and MgO's barriers on GaN are 2.3 eV for holes and 0.1 for electrons, against a measured 1.2 and 2.8 (Supardan and colleagues, 2019)."], "quench_ps": 13.8, "partly_crystallised": false, "strongest_bragg_peak_of_the_cations": 0.222, "barriers_ev": {"electrons": 1.594, "holes": 0.37}, "r2scan_gap_at_one_k_point_ev": 1.616, "largest_force_left_ev_angstrom": 0.189, "structure_from_learned_potential": {"lattice_angstrom": [[9.567, 5.524, 0.0], [-9.567, 5.524, 0.0], [0.0, 0.0, 50.08]], "sites_fractional": [["Ga", 0.0025, 0.5209, 0.555], ["Ga", 0.1536, 0.8169, 0.5576], ["Ga", 0.9816, 0.9877, 0.5569], ["Ga", 0.1683, 0.3432, 0.563], ["Ga", 0.3389, 0.6769, 0.5616], ["Ga", 0.3149, 0.1486, 0.5626], ["Ga", 0.5055, 0.4978, 0.5637], ["Ga", 0.6927, 0.8399, 0.5605], ["Ga", 0.5065, 0.0055, 0.5637], ["Ga", 0.6758, 0.3377, 0.5625], ["Ga", 0.8512, 0.6746, 0.5556], ["Ga", 0.8367, 0.1735, 0.5629], ["N", 0.1771, 0.6692, 0.5441], ["N", 0.3287, 0.9892, 0.549], ["N", 0.1562, 0.1655, 0.5494], ["N", 0.3408, 0.5055, 0.5497], ["N", 0.5155, 0.8393, 0.5504], ["N", 0.494, 0.3232, 0.5509], ["N", 0.6721, 0.6631, 0.5482], ["N", 0.8329, 0.0132, 0.5451], ["N", 0.6699, 0.1704, 0.5486], ["N", 0.8285, 0.4994, 0.5445], ["N", 0.0069, 0.8415, 0.5435], ["N", 0.0018, 0.346, 0.5491], ["Ga", 0.169, 0.6674, 0.5064], ["Ga", 0.3338, 0.9992, 0.5093], ["Ga", 0.1661, 0.1674, 0.5093], ["Ga", 0.3345, 0.5009, 0.5099], ["Ga", 0.5025, 0.8351, 0.51], ["Ga", 0.4994, 0.3319, 0.5103], ["Ga", 0.6654, 0.6655, 0.5086], ["Ga", 0.8323, 0.0019, 0.5073], ["Ga", 0.6674, 0.167, 0.5096], ["Ga", 0.8312, 0.4982, 0.5065], ["Ga", 0.0014, 0.8348, 0.5058], ["Ga", 1.0, 0.3333, 0.5092], ["N", 0.0, 0.5, 0.4956], ["N", 0.1667, 0.8333, 0.4956], ["N", 0.0, 0.0, 0.4956], ["N", 0.1667, 0.3333, 0.4956], ["N", 0.3333, 0.6667, 0.4956], ["N", 0.3333, 0.1667, 0.4956], ["N", 0.5, 0.5, 0.4956], ["N", 0.6667, 0.8333, 0.4956], ["N", 0.5, 0.0, 0.4956], ["N", 0.6667, 0.3333, 0.4956], ["N", 0.8333, 0.6667, 0.4956], ["N", 0.8333, 0.1667, 0.4956], ["Ga", 0.0, 0.5, 0.4565], ["Ga", 0.1667, 0.8333, 0.4565], ["Ga", 0.0, 0.0, 0.4565], ["Ga", 0.1667, 0.3333, 0.4565], ["Ga", 0.3333, 0.6667, 0.4565], ["Ga", 0.3333, 0.1667, 0.4565], ["Ga", 0.5, 0.5, 0.4565], ["Ga", 0.6667, 0.8333, 0.4565], ["Ga", 0.5, 0.0, 0.4565], ["Ga", 0.6667, 0.3333, 0.4565], ["Ga", 0.8333, 0.6667, 0.4565], ["Ga", 0.8333, 0.1667, 0.4565], ["N", 0.1667, 0.6667, 0.4438], ["N", 0.3333, 1.0, 0.4438], ["N", 0.1667, 0.1667, 0.4438], ["N", 0.3333, 0.5, 0.4438], ["N", 0.5, 0.8333, 0.4438], ["N", 0.5, 0.3333, 0.4438], ["N", 0.6667, 0.6667, 0.4438], ["N", 0.8333, 1.0, 0.4438], ["N", 0.6667, 0.1667, 0.4438], ["N", 0.8333, 0.5, 0.4438], ["N", 0.0, 0.8333, 0.4438], ["N", 1.0, 0.3333, 0.4438], ["Ga", 0.1667, 0.6667, 0.4047], ["Ga", 0.3333, 1.0, 0.4047], ["Ga", 0.1667, 0.1667, 0.4047], ["Ga", 0.3333, 0.5, 0.4047], ["Ga", 0.5, 0.8333, 0.4047], ["Ga", 0.5, 0.3333, 0.4047], ["Ga", 0.6667, 0.6667, 0.4047], ["Ga", 0.8333, 1.0, 0.4047], ["Ga", 0.6667, 0.1667, 0.4047], ["Ga", 0.8333, 0.5, 0.4047], ["Ga", 0.0, 0.8333, 0.4047], ["Ga", 1.0, 0.3333, 0.4047], ["N", 0.0, 0.5, 0.3919], ["N", 0.1667, 0.8333, 0.3919], ["N", 0.0, 0.0, 0.3919], ["N", 0.1667, 0.3333, 0.3919], ["N", 0.3333, 0.6667, 0.3919], ["N", 0.3333, 0.1667, 0.3919], ["N", 0.5, 0.5, 0.3919], ["N", 0.6667, 0.8333, 0.3919], ["N", 0.5, 0.0, 0.3919], ["N", 0.6667, 0.3333, 0.3919], ["N", 0.8333, 0.6667, 0.3919], ["N", 0.8333, 0.1667, 0.3919], ["Ga", 0.0, 0.5, 0.3528], ["Ga", 0.1667, 0.8333, 0.3528], ["Ga", 0.0, 0.0, 0.3528], ["Ga", 0.1667, 0.3333, 0.3528], ["Ga", 0.3333, 0.6667, 0.3528], ["Ga", 0.3333, 0.1667, 0.3528], ["Ga", 0.5, 0.5, 0.3528], ["Ga", 0.6667, 0.8333, 0.3528], ["Ga", 0.5, 0.0, 0.3528], ["Ga", 0.6667, 0.3333, 0.3528], ["Ga", 0.8333, 0.6667, 0.3528], ["Ga", 0.8333, 0.1667, 0.3528], ["N", 0.1667, 0.6667, 0.34], ["N", 0.3333, 1.0, 0.34], ["N", 0.1667, 0.1667, 0.34], ["N", 0.3333, 0.5, 0.34], ["N", 0.5, 0.8333, 0.34], ["N", 0.5, 0.3333, 0.34], ["N", 0.6667, 0.6667, 0.34], ["N", 0.8333, 1.0, 0.34], ["N", 0.6667, 0.1667, 0.34], ["N", 0.8333, 0.5, 0.34], ["N", 0.0, 0.8333, 0.34], ["N", 1.0, 0.3333, 0.34], ["H", 0.3333, 1.0, 0.3197], ["H", 0.1667, 0.1667, 0.3197], ["H", 0.3333, 0.5, 0.3197], ["H", 0.5, 0.8333, 0.3197], ["H", 0.6667, 0.6667, 0.3197], ["H", 0.6667, 0.1667, 0.3197], ["H", 0.8333, 0.5, 0.3197], ["H", 0.0, 0.8333, 0.3197], ["H", 1.0, 0.3333, 0.3197], ["Ga", 0.0035, 0.5098, 0.9964], ["Ga", 0.1782, 0.8576, 0.0014], ["Ga", 0.0024, 0.9973, 0.9991], ["Ga", 0.1688, 0.3312, 0.9975], ["Ga", 0.3411, 0.6722, 0.9961], ["Ga", 0.3229, 0.1476, 0.001], ["Ga", 0.5056, 0.4976, 0.9977], ["Ga", 0.6722, 0.8345, 0.0087], ["Ga", 0.5128, 0.0052, 0.0], ["Ga", 0.6666, 0.3235, 0.9999], ["Ga", 0.8435, 0.6744, 0.0026], ["Ga", 0.8371, 0.169, 0.003], ["N", 0.1735, 0.6782, 0.0098], ["N", 0.3512, 0.002, 0.0156], ["N", 0.1647, 0.1657, 0.0127], ["N", 0.3374, 0.5022, 0.0104], ["N", 0.5042, 0.834, 0.0127], ["N", 0.4959, 0.3242, 0.0109], ["N", 0.6708, 0.6658, 0.0135], ["N", 0.8397, 0.0018, 0.0143], ["N", 0.6718, 0.1672, 0.0153], ["N", 0.832, 0.4995, 0.0116], ["N", 0.0063, 0.839, 0.0149], ["N", 0.0065, 0.342, 0.0114], ["Ga", 0.1676, 0.6681, 0.0503], ["Ga", 0.3357, 0.0005, 0.0532], ["Ga", 0.1663, 0.1672, 0.0516], ["Ga", 0.3336, 0.5003, 0.0502], ["Ga", 0.4974, 0.8333, 0.0523], ["Ga", 0.4994, 0.3316, 0.0509], ["Ga", 0.6665, 0.6639, 0.053], ["Ga", 0.8365, 0.0023, 0.0533], ["Ga", 0.6663, 0.1665, 0.053], ["Ga", 0.8336, 0.4987, 0.0512], ["Ga", 0.0013, 0.8348, 0.053], ["Ga", 0.0024, 0.3361, 0.051], ["N", 0.0, 0.5, 0.0646], ["N", 0.1667, 0.8333, 0.0646], ["N", 0.0, 0.0, 0.0646], ["N", 0.1667, 0.3333, 0.0646], ["N", 0.3333, 0.6667, 0.0646], ["N", 0.3333, 0.1667, 0.0646], ["N", 0.5, 0.5, 0.0646], ["N", 0.6667, 0.8333, 0.0646], ["N", 0.5, 0.0, 0.0646], ["N", 0.6667, 0.3333, 0.0646], ["N", 0.8333, 0.6667, 0.0646], ["N", 0.8333, 0.1667, 0.0646], ["Ga", 0.0, 0.5, 0.1037], ["Ga", 0.1667, 0.8333, 0.1037], ["Ga", 0.0, 0.0, 0.1037], ["Ga", 0.1667, 0.3333, 0.1037], ["Ga", 0.3333, 0.6667, 0.1037], ["Ga", 0.3333, 0.1667, 0.1037], ["Ga", 0.5, 0.5, 0.1037], ["Ga", 0.6667, 0.8333, 0.1037], ["Ga", 0.5, 0.0, 0.1037], ["Ga", 0.6667, 0.3333, 0.1037], ["Ga", 0.8333, 0.6667, 0.1037], ["Ga", 0.8333, 0.1667, 0.1037], ["N", 0.1667, 0.6667, 0.1165], ["N", 0.3333, 1.0, 0.1165], ["N", 0.1667, 0.1667, 0.1165], ["N", 0.3333, 0.5, 0.1165], ["N", 0.5, 0.8333, 0.1165], ["N", 0.5, 0.3333, 0.1165], ["N", 0.6667, 0.6667, 0.1165], ["N", 0.8333, 1.0, 0.1165], ["N", 0.6667, 0.1667, 0.1165], ["N", 0.8333, 0.5, 0.1165], ["N", 0.0, 0.8333, 0.1165], ["N", 1.0, 0.3333, 0.1165], ["Ga", 0.1667, 0.6667, 0.1556], ["Ga", 0.3333, 1.0, 0.1556], ["Ga", 0.1667, 0.1667, 0.1556], ["Ga", 0.3333, 0.5, 0.1556], ["Ga", 0.5, 0.8333, 0.1556], ["Ga", 0.5, 0.3333, 0.1556], ["Ga", 0.6667, 0.6667, 0.1556], ["Ga", 0.8333, 1.0, 0.1556], ["Ga", 0.6667, 0.1667, 0.1556], ["Ga", 0.8333, 0.5, 0.1556], ["Ga", 0.0, 0.8333, 0.1556], ["Ga", 1.0, 0.3333, 0.1556], ["N", 0.0, 0.5, 0.1684], ["N", 0.1667, 0.8333, 0.1684], ["N", 0.0, 0.0, 0.1684], ["N", 0.1667, 0.3333, 0.1684], ["N", 0.3333, 0.6667, 0.1684], ["N", 0.3333, 0.1667, 0.1684], ["N", 0.5, 0.5, 0.1684], ["N", 0.6667, 0.8333, 0.1684], ["N", 0.5, 0.0, 0.1684], ["N", 0.6667, 0.3333, 0.1684], ["N", 0.8333, 0.6667, 0.1684], ["N", 0.8333, 0.1667, 0.1684], ["Ga", 0.0, 0.5, 0.2074], ["Ga", 0.1667, 0.8333, 0.2074], ["Ga", 0.0, 0.0, 0.2074], ["Ga", 0.1667, 0.3333, 0.2074], ["Ga", 0.3333, 0.6667, 0.2074], ["Ga", 0.3333, 0.1667, 0.2074], ["Ga", 0.5, 0.5, 0.2074], ["Ga", 0.6667, 0.8333, 0.2074], ["Ga", 0.5, 0.0, 0.2074], ["Ga", 0.6667, 0.3333, 0.2074], ["Ga", 0.8333, 0.6667, 0.2074], ["Ga", 0.8333, 0.1667, 0.2074], ["N", 0.1667, 0.6667, 0.2202], ["N", 0.3333, 1.0, 0.2202], ["N", 0.1667, 0.1667, 0.2202], ["N", 0.3333, 0.5, 0.2202], ["N", 0.5, 0.8333, 0.2202], ["N", 0.5, 0.3333, 0.2202], ["N", 0.6667, 0.6667, 0.2202], ["N", 0.8333, 1.0, 0.2202], ["N", 0.6667, 0.1667, 0.2202], ["N", 0.8333, 0.5, 0.2202], ["N", 0.0, 0.8333, 0.2202], ["N", 1.0, 0.3333, 0.2202], ["H", 0.3333, 1.0, 0.2406], ["H", 0.1667, 0.1667, 0.2406], ["H", 0.3333, 0.5, 0.2406], ["H", 0.5, 0.8333, 0.2406], ["H", 0.6667, 0.6667, 0.2406], ["H", 0.6667, 0.1667, 0.2406], ["H", 0.8333, 0.5, 0.2406], ["H", 0.0, 0.8333, 0.2406], ["H", 1.0, 0.3333, 0.2406], ["O", 0.1474, 0.4662, 0.8595], ["Sr", 0.7754, 0.0867, 0.738], ["Sr", 0.3142, 0.0192, 0.8685], ["O", 0.16, 0.3011, 0.9612], ["Sr", 0.713, 0.6913, 0.8836], ["O", 0.4091, 0.704, 0.662], ["B", 0.8785, 0.8242, 0.9523], ["O", 0.0054, 0.6732, 0.5833], ["O", 0.8539, 0.3582, 0.6549], ["O", 0.9589, 0.2712, 0.7638], ["O", 0.7488, 0.3292, 0.8522], ["O", 0.0895, 0.1304, 0.6584], ["O", 0.4536, 0.6301, 0.8209], ["B", 0.2726, 0.6777, 0.6597], ["Sr", 0.1963, 0.7412, 0.9376], ["O", 0.2801, 0.8431, 0.8027], ["O", 0.8626, 0.1713, 0.5992], ["O", 0.5457, 0.5103, 0.9627], ["B", 0.4147, 0.5005, 0.8094], ["O", 0.0747, 0.0575, 0.7172], ["O", 0.4535, 0.9063, 0.8378], ["Sr", 0.05, 0.8241, 0.8195], ["O", 0.8525, 0.681, 0.8471], ["B", 0.6865, 0.1527, 0.9558], ["O", 0.6131, 0.4394, 0.9034], ["O", 0.5083, 0.0406, 0.5995], ["O", 0.3951, 0.3567, 0.713], ["O", 0.5317, 0.5086, 0.6006], ["Sr", 0.9971, 0.2711, 0.6763], ["Sr", 0.1265, 0.9126, 0.743], ["O", 0.4813, 0.1389, 0.6584], ["O", 0.5577, 0.1637, 0.8786], ["Sr", 0.4655, 0.0088, 0.7697], ["O", 0.2566, 0.7843, 0.7387], ["O", 0.4494, 0.7517, 0.7264], ["O", 0.2919, 0.6073, 0.76], ["O", 0.9319, 0.7286, 0.7172], ["Sr", 0.7065, 0.4748, 0.8156], ["O", 0.2566, 0.9574, 0.9146], ["B", 0.1176, 0.4278, 0.886], ["O", 0.2148, 0.0035, 0.9742], ["O", 0.1721, 0.0516, 0.8363], ["B", 0.6077, 0.2683, 0.8594], ["O", 0.2438, 0.7837, 0.6647], ["Sr", 0.3881, 0.6806, 0.869], ["O", 0.2116, 0.7681, 0.8474], ["Sr", 0.9824, 0.4282, 0.6139], ["O", 0.7544, 0.0566, 0.6845], ["O", 0.8015, 0.1414, 0.9675], ["Sr", 0.3576, 0.5535, 0.6202], ["Sr", 0.6741, 0.2815, 0.6886], ["Sr", 0.5658, 0.6894, 0.7622], ["Sr", 0.4929, 0.1681, 0.9241], ["Sr", 0.7918, 0.6447, 0.6139], ["O", 0.1178, 0.412, 0.7125], ["Sr", 0.9745, 0.3245, 0.9385], ["O", 0.5474, 0.0288, 0.9634], ["Sr", 0.4835, 0.929, 0.6919], ["O", 0.2986, 0.1214, 0.7633], ["Sr", 0.1743, 0.2636, 0.7458], ["O", 0.7072, 0.1505, 0.9271], ["O", 0.6805, 0.2841, 0.9636], ["O", 0.1682, 0.5443, 0.6527], ["Sr", 0.7456, 0.5096, 0.9431], ["Sr", 0.0539, 0.1105, 0.6132], ["O", 0.8086, 0.4805, 0.7197], ["O", 0.5194, 0.3012, 0.8466], ["Sr", 0.3508, 0.4916, 0.9372], ["Sr", 0.9869, 0.6171, 0.6772], ["O", 0.305, 0.7028, 0.5963], ["Sr", 0.2008, 0.5708, 0.8062], ["B", 0.4777, 0.4129, 0.9], ["Sr", 0.6904, 0.1184, 0.6326], ["O", 0.1684, 0.5325, 0.9058], ["O", 0.8193, 0.7958, 0.9278], ["Sr", 0.8227, 0.2559, 0.8034], ["O", 0.8502, 0.8678, 0.5859], ["O", 0.8931, 0.7338, 0.6538], ["B", 0.8197, 0.6088, 0.7276], ["O", 0.265, 0.0993, 0.5982], ["O", 0.8505, 0.1039, 0.8359], ["Sr", 0.1557, 0.0922, 0.934], ["O", 0.0006, 0.5304, 0.9601], ["O", 0.8849, 0.7204, 0.9667], ["O", 0.3648, 0.2923, 0.9107], ["O", 0.9632, 0.5218, 0.8083], ["Sr", 0.6538, 0.8921, 0.8216], ["O", 0.9341, 0.9571, 0.9634], ["O", 0.7302, 0.379, 0.5979], ["Sr", 0.5515, 0.3322, 0.747], ["Sr", 0.749, 0.118, 0.8779], ["Sr", 0.0945, 0.2179, 0.8454], ["Sr", 0.0228, 0.4904, 0.7452], ["Sr", 0.6429, 0.8937, 0.9359], ["O", 0.4578, 0.5213, 0.8912], ["Sr", 0.3686, 0.2136, 0.8074], ["O", 0.0308, 0.2881, 0.8925], ["O", 0.3697, 0.7, 0.9599], ["Sr", 0.2846, 0.8926, 0.619], ["Sr", 0.9673, 0.5458, 0.8569], ["Sr", 0.3518, 0.5353, 0.6998], ["Sr", 0.278, 0.1556, 0.6858], ["B", 0.3197, 0.8428, 0.8286], ["O", 0.6493, 0.9304, 0.7755], ["O", 0.6202, 0.8539, 0.8885], ["O", 0.6094, 0.2508, 0.7884], ["O", 0.1655, 0.3553, 0.5996], ["B", 0.3303, 0.7157, 0.7419], ["O", 0.7254, 0.6096, 0.7453], ["O", 0.2794, 0.3894, 0.8118], ["Sr", 0.9046, 0.9145, 0.6833], ["O", 0.5759, 0.1232, 0.7262], ["O", 0.5089, 0.4854, 0.7934], ["Sr", 0.494, 0.263, 0.6163]]}, "structure_after_r2scan": {"lattice_angstrom": [[9.567, 5.524, 0.0], [-9.567, 5.524, 0.0], [0.0, 0.0, 50.08]], "sites_fractional": [["Ga", 0.0014, 0.5196, 0.5555], ["Ga", 0.1524, 0.817, 0.5582], ["Ga", 0.9805, 0.9863, 0.5566], ["Ga", 0.1642, 0.3411, 0.5625], ["Ga", 0.338, 0.6765, 0.5618], ["Ga", 0.3148, 0.1498, 0.563], ["Ga", 0.5013, 0.4959, 0.5636], ["Ga", 0.6902, 0.8385, 0.5602], ["Ga", 0.5035, 0.0045, 0.5636], ["Ga", 0.6723, 0.3388, 0.5614], ["Ga", 0.8513, 0.6731, 0.5564], ["Ga", 0.8313, 0.1689, 0.5624], ["N", 0.1754, 0.669, 0.5445], ["N", 0.3269, 0.9894, 0.5491], ["N", 0.1549, 0.1642, 0.5493], ["N", 0.3376, 0.5044, 0.5495], ["N", 0.5142, 0.8391, 0.5502], ["N", 0.4916, 0.3232, 0.5502], ["N", 0.6714, 0.6619, 0.5485], ["N", 0.8315, 0.0107, 0.5448], ["N", 0.6667, 0.1697, 0.5484], ["N", 0.829, 0.4995, 0.5442], ["N", 0.0052, 0.84, 0.5436], ["N", 0.9973, 0.343, 0.549], ["Ga", 0.1688, 0.6673, 0.5067], ["Ga", 0.3333, 0.999, 0.5095], ["Ga", 0.166, 0.1672, 0.5094], ["Ga", 0.3342, 0.501, 0.5099], ["Ga", 0.5025, 0.8351, 0.51], ["Ga", 0.4987, 0.3318, 0.5102], ["Ga", 0.6657, 0.6651, 0.5089], ["Ga", 0.8322, 0.0017, 0.5071], ["Ga", 0.6668, 0.1669, 0.5095], ["Ga", 0.8315, 0.4986, 0.5065], ["Ga", 0.0012, 0.8344, 0.5059], ["Ga", 0.9992, 0.3333, 0.5092], ["N", 0.0, 0.5, 0.4956], ["N", 0.1667, 0.8333, 0.4956], ["N", 0.0, 0.0, 0.4956], ["N", 0.1667, 0.3333, 0.4956], ["N", 0.3333, 0.6667, 0.4956], ["N", 0.3333, 0.1667, 0.4956], ["N", 0.5, 0.5, 0.4956], ["N", 0.6667, 0.8333, 0.4956], ["N", 0.5, 0.0, 0.4956], ["N", 0.6667, 0.3333, 0.4956], ["N", 0.8333, 0.6667, 0.4956], ["N", 0.8333, 0.1667, 0.4956], ["Ga", 0.0, 0.5, 0.4565], ["Ga", 0.1667, 0.8333, 0.4565], ["Ga", 0.0, 0.0, 0.4565], ["Ga", 0.1667, 0.3333, 0.4565], ["Ga", 0.3333, 0.6667, 0.4565], ["Ga", 0.3333, 0.1667, 0.4565], ["Ga", 0.5, 0.5, 0.4565], ["Ga", 0.6667, 0.8333, 0.4565], ["Ga", 0.5, 0.0, 0.4565], ["Ga", 0.6667, 0.3333, 0.4565], ["Ga", 0.8333, 0.6667, 0.4565], ["Ga", 0.8333, 0.1667, 0.4565], ["N", 0.1667, 0.6667, 0.4438], ["N", 0.3333, 1.0, 0.4438], ["N", 0.1667, 0.1667, 0.4438], ["N", 0.3333, 0.5, 0.4438], ["N", 0.5, 0.8333, 0.4438], ["N", 0.5, 0.3333, 0.4438], ["N", 0.6667, 0.6667, 0.4438], ["N", 0.8333, 1.0, 0.4438], ["N", 0.6667, 0.1667, 0.4438], ["N", 0.8333, 0.5, 0.4438], ["N", 0.0, 0.8333, 0.4438], ["N", 1.0, 0.3333, 0.4438], ["Ga", 0.1667, 0.6667, 0.4047], ["Ga", 0.3333, 1.0, 0.4047], ["Ga", 0.1667, 0.1667, 0.4047], ["Ga", 0.3333, 0.5, 0.4047], ["Ga", 0.5, 0.8333, 0.4047], ["Ga", 0.5, 0.3333, 0.4047], ["Ga", 0.6667, 0.6667, 0.4047], ["Ga", 0.8333, 1.0, 0.4047], ["Ga", 0.6667, 0.1667, 0.4047], ["Ga", 0.8333, 0.5, 0.4047], ["Ga", 0.0, 0.8333, 0.4047], ["Ga", 1.0, 0.3333, 0.4047], ["N", 0.0, 0.5, 0.3919], ["N", 0.1667, 0.8333, 0.3919], ["N", 0.0, 0.0, 0.3919], ["N", 0.1667, 0.3333, 0.3919], ["N", 0.3333, 0.6667, 0.3919], ["N", 0.3333, 0.1667, 0.3919], ["N", 0.5, 0.5, 0.3919], ["N", 0.6667, 0.8333, 0.3919], ["N", 0.5, 0.0, 0.3919], ["N", 0.6667, 0.3333, 0.3919], ["N", 0.8333, 0.6667, 0.3919], ["N", 0.8333, 0.1667, 0.3919], ["Ga", 0.0, 0.5, 0.3528], ["Ga", 0.1667, 0.8333, 0.3528], ["Ga", 0.0, 0.0, 0.3528], ["Ga", 0.1667, 0.3333, 0.3528], ["Ga", 0.3333, 0.6667, 0.3528], ["Ga", 0.3333, 0.1667, 0.3528], ["Ga", 0.5, 0.5, 0.3528], ["Ga", 0.6667, 0.8333, 0.3528], ["Ga", 0.5, 0.0, 0.3528], ["Ga", 0.6667, 0.3333, 0.3528], ["Ga", 0.8333, 0.6667, 0.3528], ["Ga", 0.8333, 0.1667, 0.3528], ["N", 0.1667, 0.6667, 0.34], ["N", 0.3333, 1.0, 0.34], ["N", 0.1667, 0.1667, 0.34], ["N", 0.3333, 0.5, 0.34], ["N", 0.5, 0.8333, 0.34], ["N", 0.5, 0.3333, 0.34], ["N", 0.6667, 0.6667, 0.34], ["N", 0.8333, 1.0, 0.34], ["N", 0.6667, 0.1667, 0.34], ["N", 0.8333, 0.5, 0.34], ["N", 0.0, 0.8333, 0.34], ["N", 1.0, 0.3333, 0.34], ["H", 0.3333, 1.0, 0.3197], ["H", 0.1667, 0.1667, 0.3197], ["H", 0.3333, 0.5, 0.3197], ["H", 0.5, 0.8333, 0.3197], ["H", 0.6667, 0.6667, 0.3197], ["H", 0.6667, 0.1667, 0.3197], ["H", 0.8333, 0.5, 0.3197], ["H", 0.0, 0.8333, 0.3197], ["H", 1.0, 0.3333, 0.3197], ["Ga", 0.9994, 0.5071, 0.9965], ["Ga", 0.1757, 0.857, 0.0009], ["Ga", 0.9984, 0.9951, 0.9988], ["Ga", 0.163, 0.3279, 0.9975], ["Ga", 0.3366, 0.6701, 0.996], ["Ga", 0.32, 0.147, 0.0006], ["Ga", 0.5001, 0.4957, 0.9977], ["Ga", 0.67, 0.8337, 0.0082], ["Ga", 0.5072, 0.003, 0.0003], ["Ga", 0.6633, 0.3213, 0.9997], ["Ga", 0.8398, 0.6715, 0.002], ["Ga", 0.8316, 0.1657, 0.0026], ["N", 0.1701, 0.6769, 0.0097], ["N", 0.3467, 0.0009, 0.0157], ["N", 0.1613, 0.1633, 0.0127], ["N", 0.3324, 0.4999, 0.0105], ["N", 0.5011, 0.8321, 0.0126], ["N", 0.4934, 0.3234, 0.0108], ["N", 0.6676, 0.6643, 0.0132], ["N", 0.8375, 0.0009, 0.0143], ["N", 0.6675, 0.165, 0.0154], ["N", 0.8285, 0.4975, 0.0117], ["N", 0.0029, 0.8365, 0.0144], ["N", 0.0012, 0.3388, 0.0114], ["Ga", 0.1672, 0.6683, 0.0501], ["Ga", 0.3351, 0.0004, 0.0532], ["Ga", 0.1658, 0.1668, 0.0515], ["Ga", 0.3327, 0.4999, 0.0501], ["Ga", 0.4971, 0.8331, 0.0522], ["Ga", 0.4989, 0.3313, 0.0507], ["Ga", 0.6662, 0.6638, 0.0526], ["Ga", 0.8363, 0.0022, 0.0531], ["Ga", 0.666, 0.1665, 0.0529], ["Ga", 0.833, 0.4986, 0.0511], ["Ga", 0.001, 0.8346, 0.0526], ["Ga", 0.0015, 0.3355, 0.0508], ["N", 0.0, 0.5, 0.0646], ["N", 0.1667, 0.8333, 0.0646], ["N", 0.0, 0.0, 0.0646], ["N", 0.1667, 0.3333, 0.0646], ["N", 0.3333, 0.6667, 0.0646], ["N", 0.3333, 0.1667, 0.0646], ["N", 0.5, 0.5, 0.0646], ["N", 0.6667, 0.8333, 0.0646], ["N", 0.5, 0.0, 0.0646], ["N", 0.6667, 0.3333, 0.0646], ["N", 0.8333, 0.6667, 0.0646], ["N", 0.8333, 0.1667, 0.0646], ["Ga", 0.0, 0.5, 0.1037], ["Ga", 0.1667, 0.8333, 0.1037], ["Ga", 0.0, 0.0, 0.1037], ["Ga", 0.1667, 0.3333, 0.1037], ["Ga", 0.3333, 0.6667, 0.1037], ["Ga", 0.3333, 0.1667, 0.1037], ["Ga", 0.5, 0.5, 0.1037], ["Ga", 0.6667, 0.8333, 0.1037], ["Ga", 0.5, 0.0, 0.1037], ["Ga", 0.6667, 0.3333, 0.1037], ["Ga", 0.8333, 0.6667, 0.1037], ["Ga", 0.8333, 0.1667, 0.1037], ["N", 0.1667, 0.6667, 0.1165], ["N", 0.3333, 1.0, 0.1165], ["N", 0.1667, 0.1667, 0.1165], ["N", 0.3333, 0.5, 0.1165], ["N", 0.5, 0.8333, 0.1165], ["N", 0.5, 0.3333, 0.1165], ["N", 0.6667, 0.6667, 0.1165], ["N", 0.8333, 1.0, 0.1165], ["N", 0.6667, 0.1667, 0.1165], ["N", 0.8333, 0.5, 0.1165], ["N", 0.0, 0.8333, 0.1165], ["N", 1.0, 0.3333, 0.1165], ["Ga", 0.1667, 0.6667, 0.1556], ["Ga", 0.3333, 1.0, 0.1556], ["Ga", 0.1667, 0.1667, 0.1556], ["Ga", 0.3333, 0.5, 0.1556], ["Ga", 0.5, 0.8333, 0.1556], ["Ga", 0.5, 0.3333, 0.1556], ["Ga", 0.6667, 0.6667, 0.1556], ["Ga", 0.8333, 1.0, 0.1556], ["Ga", 0.6667, 0.1667, 0.1556], ["Ga", 0.8333, 0.5, 0.1556], ["Ga", 0.0, 0.8333, 0.1556], ["Ga", 1.0, 0.3333, 0.1556], ["N", 0.0, 0.5, 0.1684], ["N", 0.1667, 0.8333, 0.1684], ["N", 0.0, 0.0, 0.1684], ["N", 0.1667, 0.3333, 0.1684], ["N", 0.3333, 0.6667, 0.1684], ["N", 0.3333, 0.1667, 0.1684], ["N", 0.5, 0.5, 0.1684], ["N", 0.6667, 0.8333, 0.1684], ["N", 0.5, 0.0, 0.1684], ["N", 0.6667, 0.3333, 0.1684], ["N", 0.8333, 0.6667, 0.1684], ["N", 0.8333, 0.1667, 0.1684], ["Ga", 0.0, 0.5, 0.2074], ["Ga", 0.1667, 0.8333, 0.2074], ["Ga", 0.0, 0.0, 0.2074], ["Ga", 0.1667, 0.3333, 0.2074], ["Ga", 0.3333, 0.6667, 0.2074], ["Ga", 0.3333, 0.1667, 0.2074], ["Ga", 0.5, 0.5, 0.2074], ["Ga", 0.6667, 0.8333, 0.2074], ["Ga", 0.5, 0.0, 0.2074], ["Ga", 0.6667, 0.3333, 0.2074], ["Ga", 0.8333, 0.6667, 0.2074], ["Ga", 0.8333, 0.1667, 0.2074], ["N", 0.1667, 0.6667, 0.2202], ["N", 0.3333, 1.0, 0.2202], ["N", 0.1667, 0.1667, 0.2202], ["N", 0.3333, 0.5, 0.2202], ["N", 0.5, 0.8333, 0.2202], ["N", 0.5, 0.3333, 0.2202], ["N", 0.6667, 0.6667, 0.2202], ["N", 0.8333, 1.0, 0.2202], ["N", 0.6667, 0.1667, 0.2202], ["N", 0.8333, 0.5, 0.2202], ["N", 0.0, 0.8333, 0.2202], ["N", 1.0, 0.3333, 0.2202], ["H", 0.3333, 1.0, 0.2406], ["H", 0.1667, 0.1667, 0.2406], ["H", 0.3333, 0.5, 0.2406], ["H", 0.5, 0.8333, 0.2406], ["H", 0.6667, 0.6667, 0.2406], ["H", 0.6667, 0.1667, 0.2406], ["H", 0.8333, 0.5, 0.2406], ["H", 0.0, 0.8333, 0.2406], ["H", 1.0, 0.3333, 0.2406], ["O", 0.1068, 0.4517, 0.8595], ["Sr", 0.7148, 0.0346, 0.7371], ["Sr", 0.279, 0.9988, 0.8675], ["O", 0.1451, 0.2933, 0.9615], ["Sr", 0.6821, 0.6757, 0.883], ["O", 0.3588, 0.6796, 0.6613], ["B", 0.8603, 0.8157, 0.9522], ["O", 0.0014, 0.6729, 0.5835], ["O", 0.7998, 0.3124, 0.6528], ["O", 0.8992, 0.2203, 0.761], ["O", 0.7066, 0.2976, 0.8509], ["O", 0.039, 0.0964, 0.6573], ["O", 0.4076, 0.6008, 0.8216], ["B", 0.2175, 0.6382, 0.659], ["Sr", 0.1786, 0.7238, 0.9361], ["O", 0.2097, 0.817, 0.801], ["O", 0.8442, 0.156, 0.5988], ["O", 0.5287, 0.5039, 0.9623], ["B", 0.3657, 0.4696, 0.8106], ["O", 0.0251, 0.002, 0.7152], ["O", 0.3912, 0.8679, 0.8338], ["Sr", 0.9957, 0.817, 0.8198], ["O", 0.7998, 0.6512, 0.8444], ["B", 0.6714, 0.1438, 0.9556], ["O", 0.591, 0.4243, 0.9025], ["O", 0.5056, 0.0378, 0.5994], ["O", 0.3314, 0.3044, 0.7106], ["O", 0.5183, 0.5038, 0.6004], ["Sr", 0.9591, 0.2476, 0.6754], ["Sr", 0.0852, 0.8678, 0.7435], ["O", 0.4307, 0.0784, 0.6575], ["O", 0.5226, 0.1321, 0.8786], ["Sr", 0.4156, 0.9692, 0.7712], ["O", 0.2379, 0.7691, 0.7347], ["O", 0.4073, 0.7003, 0.7253], ["O", 0.2432, 0.5855, 0.7604], ["O", 0.8973, 0.6563, 0.7246], ["Sr", 0.6565, 0.4355, 0.8136], ["O", 0.2304, 0.9411, 0.9143], ["B", 0.0834, 0.4115, 0.886], ["O", 0.2133, 0.0054, 0.9737], ["O", 0.1275, 0.0348, 0.8384], ["B", 0.5667, 0.2325, 0.8585], ["O", 0.1751, 0.7347, 0.6632], ["Sr", 0.3494, 0.6553, 0.8684], ["O", 0.1512, 0.7467, 0.8461], ["Sr", 0.9457, 0.4028, 0.6142], ["O", 0.716, 0.03, 0.684], ["O", 0.7856, 0.1305, 0.9675], ["Sr", 0.3378, 0.5392, 0.6205], ["Sr", 0.6269, 0.2179, 0.6883], ["Sr", 0.5152, 0.6449, 0.7629], ["Sr", 0.4683, 0.147, 0.9239], ["Sr", 0.7708, 0.6371, 0.6136], ["O", 0.0738, 0.3809, 0.7124], ["Sr", 0.9556, 0.3129, 0.9387], ["O", 0.5318, 0.0229, 0.9637], ["Sr", 0.4073, 0.8775, 0.6939], ["O", 0.244, 0.0894, 0.7631], ["Sr", 0.116, 0.2116, 0.7431], ["O", 0.6888, 0.1393, 0.9271], ["O", 0.6708, 0.2789, 0.9633], ["O", 0.1254, 0.4996, 0.6526], ["Sr", 0.7222, 0.4988, 0.9423], ["Sr", 0.0449, 0.1058, 0.6118], ["O", 0.7358, 0.4177, 0.7186], ["O", 0.4719, 0.2561, 0.8457], ["Sr", 0.3317, 0.4805, 0.9368], ["Sr", 0.9252, 0.5742, 0.6788], ["O", 0.3105, 0.7049, 0.5965], ["Sr", 0.1581, 0.5479, 0.8058], ["B", 0.4546, 0.3964, 0.8998], ["Sr", 0.6699, 0.0668, 0.6338], ["O", 0.1447, 0.5136, 0.9061], ["O", 0.7927, 0.7881, 0.9285], ["Sr", 0.7731, 0.2151, 0.8015], ["O", 0.8485, 0.8688, 0.5862], ["O", 0.8267, 0.6906, 0.6572], ["B", 0.7641, 0.5468, 0.7298], ["O", 0.2679, 0.1041, 0.5987], ["O", 0.8063, 0.0712, 0.8354], ["Sr", 0.1384, 0.0808, 0.9336], ["O", 0.9928, 0.5232, 0.9604], ["O", 0.8692, 0.7103, 0.9656], ["O", 0.3444, 0.2779, 0.9116], ["O", 0.9138, 0.4736, 0.8057], ["Sr", 0.6029, 0.8598, 0.8221], ["O", 0.9238, 0.9488, 0.9635], ["O", 0.7232, 0.3889, 0.5963], ["Sr", 0.4916, 0.282, 0.7449], ["Sr", 0.7218, 0.1003, 0.8782], ["Sr", 0.052, 0.1997, 0.8453], ["Sr", 0.9703, 0.4489, 0.7455], ["Sr", 0.6112, 0.8763, 0.9356], ["O", 0.4311, 0.5018, 0.8905], ["Sr", 0.3185, 0.1846, 0.8067], ["O", 0.9957, 0.2716, 0.8922], ["O", 0.3605, 0.6948, 0.9596], ["Sr", 0.2837, 0.8883, 0.6215], ["Sr", 0.9204, 0.5184, 0.8532], ["Sr", 0.3041, 0.4935, 0.6974], ["Sr", 0.2237, 0.1046, 0.6841], ["B", 0.2544, 0.8138, 0.8265], ["O", 0.596, 0.8874, 0.7758], ["O", 0.58, 0.8321, 0.8883], ["O", 0.556, 0.2118, 0.7875], ["O", 0.1497, 0.3485, 0.5986], ["B", 0.2927, 0.6844, 0.7403], ["O", 0.6671, 0.5562, 0.7454], ["O", 0.2289, 0.3623, 0.8127], ["Sr", 0.8517, 0.8899, 0.6815], ["O", 0.5167, 0.0728, 0.7265], ["O", 0.4578, 0.4501, 0.7949], ["Sr", 0.4993, 0.25, 0.6183]]}, "definitions": "The barrier for holes is the channel's valence edge less the insulator's, and that for electrons is the insulator's conduction edge less the channel's. By our own rule, the glass's valence edge passes over one filled level for every 20 anions, which in oxides usually puts it 0.2 to 0.7 eV under the highest, and with nitrogen can put it further. Its conduction edge passes over up to as many empty levels that are spread over fewer than ten atoms.", "run_times": ["r²SCAN and HSE06 on the channel's crystal (4 atoms): 11 s on 16 vCPUs (Intel Xeon).", "melt, quench and vibrations of the glass with PET-MAD, 6 runs (105 atoms): 1,417 to 2,398 s each on 4 vCPUs (AMD EPYC).", "r²SCAN relaxation of the glass in the DFT code, 6 runs (105 atoms): 126 to 584 s each on 16 vCPUs (AMD EPYC, Intel Xeon).", "levels of the glass in the DFT code, once with HSE06 and twice with dielectric-dependent PBE0, 6 runs (105 atoms): 237 to 381 s each on 16 vCPUs (AMD EPYC, Intel Xeon).", "melt and quench of the insulator on the channel with PET-MAD, 10 runs (282 atoms): 996 to 1,590 s each on 16 vCPUs (AMD EPYC).", "r²SCAN relaxation of the stack in the DFT code, 10 runs (372 atoms): 498 to 1,105 s each on 16 vCPUs (AMD EPYC, Intel Xeon)."]}